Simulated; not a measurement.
{"formula": "LiCeBe2H8", "space_group": "P-3", "property": "magnetic ground state among collinear orders", "method": {"name": "r²SCAN", "program": "dft", "known_error": "On compounds of Ce, Yb and the actinides in our tests, it told rightly whether a magnet has a net moment or is an antiferromagnet in 29 of 41, and gave moments to 30 of 43 that have no magnetic order. Its competing phases and elements may have used any of our builds. Put on one zero, their energies agreed within 0.13 meV per atom in nine of ten, but about one magnetic run in fifty ended in another state."}, "notes": ["The moments are spins alone, and a site's is that within a sphere whose radius is about 0.4 of its atom's shortest bond.", "r²SCAN leaves the 4f electron of trivalent Ce at the Fermi level, which can make an insulator a metal. A partly filled 4f shell has several states in r²SCAN, and a calculation can end in one that is up to 0.1 eV per atom above the lowest.", "The moment on Ce is the spin alone, without the orbital moment, which opposes the spin and is usually larger."], "caution": "Some of these results are doubtful; see the notes after them.", "structure": {"cell": {"a": 4.458, "c": 6.621}, "sites": [["Li", "1a", 0, 0, 0], ["Ce", "1b", 0, 0, 0.5], ["Be", "2d", "1/3", "2/3", 0.2522], ["H", "2d", "1/3", "2/3", 0.4781], ["H", "6g", 0.067, 0.3286, 0.2071]], "relaxed_in": "r²SCAN", "starting_structure": "a calculated one from the Alexandria database"}, "values": {"magnetic_order": "ferromagnetic", "kind_of_order_is_decided_in_this_method": false, "net_moment_μB_per_formula_unit": 1.0, "magnetisation_T": 0.1, "site_moments_μB": {"Ce": 0.92}, "list_of_orders": [{"order": "spins opposed in none of the Ce–Ce pairs at 4.46 Å and all at 6.62 Å", "energy_meV_per_magnetic_atom": 0.0}, {"order": "parallel spins", "energy_meV_per_magnetic_atom": 0}, {"order": "spins opposed in 2/3 of the Ce–Ce pairs at 4.46 Å and all at 6.62 Å", "energy_meV_per_magnetic_atom": 0.8}, {"order": "spins opposed in 2/3 of the Ce–Ce pairs at 4.46 Å and none at 6.62 Å", "energy_meV_per_magnetic_atom": 0.8}]}, "ground_state": {"method": "r²SCAN", "program": "dft", "energy_above_hull_meV_per_atom": 0}, "notes_on_the_results": {"notes": ["By their coarse meshes of k-points, the list's energies can be several meV off.", "The lowest orders that were compared lie within 1 meV per magnetic atom of each other, so in this method the crystal would order only below about 10 K, if at all, unless other pairs of spins couple more strongly.", "The magnetic order is undecided, since the lowest states are too close to rank with confidence. One of them has opposed spins and no net moment, and the values are for another.", "This is the lowest state found from five collinear starts. The list's distances and energies, per Ce, are from rougher runs with fewer k-points, on the structure relaxed from parallel spins. With the full k-points, and relaxed only where that promised a gain, the best other state lies within 0.1 meV per Ce of it. The list leaves out the state without moments, which lies at +639.", "Beside the open 4f shell of trivalent Ce, the gap in r²SCAN usually opens at the 4f levels, and one of this size was typically a third of HSE06's in our tests."]}}